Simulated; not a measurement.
{"formula": "Mo3O4(PO4)3", "space_group": "P-1", "property": "effective masses", "method": {"name": "r²SCAN+U without spin–orbit coupling or phonons, as the bare bands' conductivity masses, averaged over each edge's carriers at 300 K", "program": "The DFT code and BoltzTraP2 26.3.1"}, "notes": ["A carrier's mass is the harmonic mean over directions.", "The distance to the next band is the least at one k-point, among the states within 0.1 eV of the edge.", "A density-of-states mass is that of one band with both spins which would hold as many carriers.", "The moments are held in their order, which a real crystal may have lost at 300 K. Another order, even of nearly the same energy, can halve or double a heavy mass.", "Values are capped at 50 mₑ. A heavier mass is only rough, and the interpolation's noise can make it far too light.", "These masses can depend strongly on the U, and with the same U two codes differed by a quarter in one of our tests. Real carriers in such a crystal may hop as small polarons, which are left out.", "The remaining notes are on the crystal's structure and ground state.", "The gap in r²SCAN+U may be too narrow, but a U on Mo or W can also open a gap in a crystal that is really a metal.", "r²SCAN+U can choose the wrong magnetic order, or give one to a crystal that really has none.", "A U can give moments to a compound with one d electron that really has none, as it does the metal SrVO₃, and VO₂, whose ions really pair."], "caution": "Some of these results are doubtful; see the notes after them.", "values": {"electron_mass_mₑ": "over 50", "electron_masses_by_direction_mₑ": {"at 14° from [10−1]": 28, "at 20° from [111]": "over 50", "at 20° from [1−10]": "over 50"}, "electron_density_of_states_mass_mₑ": 9.2, "effective_density_of_conduction_states_at_300_K_per_cm3": 7e+20, "conduction_bottom_at": "Γ", "distance_to_the_next_conduction_band_of_its_spin_eV": 0.16, "distance_to_the_conduction_bottom_of_the_other_spin_eV": 0.08, "hole_mass_mₑ": 4.5, "hole_masses_by_direction_mₑ": {"along a": 1.9, "at 9° from the normal to the ac plane": 8.2, "normal to the ab plane": "over 50"}, "hole_density_of_states_mass_mₑ": 3.0, "effective_density_of_valence_states_at_300_K_per_cm3": 1.3e+20, "valence_top_at": "Γ", "distance_to_the_next_valence_band_of_its_spin_eV": 0.07, "distance_to_the_valence_top_of_the_other_spin_eV": 1.34}, "structure": {"cell": {"a": 6.468, "b": 7.778, "c": 12.512, "alpha": 79.87, "beta": 77.28, "gamma": 81.47}, "sites": [["Mo", "2i", 0.0321, 0.1901, 0.1566], ["Mo", "2i", 0.1963, 0.2066, 0.5312], ["Mo", "2i", 0.4046, 0.7457, 0.1621], ["P", "2i", 0.048, 0.4888, 0.3165], ["P", "2i", 0.3131, 0.8478, 0.425], ["P", "2i", 0.4414, 0.8505, 0.8889], ["O", "2i", 0.0354, 0.6448, 0.7369], ["O", "2i", 0.0628, 0.2854, 0.025], ["O", "2i", 0.1196, 0.7536, 0.4797], ["O", "2i", 0.1307, 0.9704, 0.155], ["O", "2i", 0.1441, 0.3973, 0.6291], ["O", "2i", 0.175, 0.6091, 0.2156], ["O", "2i", 0.1553, 0.036, 0.6327], ["O", "2i", 0.2001, 0.4035, 0.3909], ["O", "2i", 0.2746, 0.8278, 0.824], ["O", "2i", 0.2659, 0.0471, 0.4096], ["O", "2i", 0.3396, 0.2281, 0.1646], ["O", "2i", 0.3749, 0.7575, 0.0089], ["O", "2i", 0.3905, 0.7975, 0.305], ["O", "2i", 0.3904, 0.4105, 0.8419], ["O", "2i", 0.4347, 0.0481, 0.8938], ["O", "2i", 0.4912, 0.7799, 0.4882]], "relaxed_in": "r²SCAN+U (U = 2.7 eV on Mo)", "starting_structure": "a calculated one from the Materials Project"}, "ground_state": {"method": "r²SCAN+U", "program": "dft", "energy_above_hull_meV_per_atom": 15, "magnetic_order": "ferromagnetic", "kind_of_order_is_decided_in_this_method": false}, "notes_on_the_results": {"notes": ["Electrons, whose edge lies at Γ: 28.1 mₑ at 14° from [10−1], 67 at 20° from [111] and 260 at 20° from [1−10], with a harmonic mean of 55. Their density-of-states mass, that of one band with both spins which would hold as many carriers as all their valleys do, is 9.16 mₑ. At the edge's own wavevector, the next band of its spin lies 0.23 eV higher. Among the states within 0.1 eV of the edge, that vertical distance falls to about 0.16 eV. The other spin's edge lies about 0.08 eV higher.", "Holes, whose edge lies at Γ: 1.87 mₑ along a, 8.25 at 9° from the normal to the ac plane and 93 normal to the ab plane, with a harmonic mean of 4.50. Their density-of-states mass, that of one band with both spins which would hold as many carriers as all their valleys do, is 2.96 mₑ. At the edge's own wavevector, the next band of its spin lies 0.23 eV lower. Among the states within 0.1 eV of the edge, that vertical distance falls to about 0.07 eV. The other spin's edge lies about 1.34 eV lower.", "The remaining notes are on the crystal's structure and ground state.", "The magnetic order is undecided, since the lowest states are too close to rank with confidence.", "The gap depends on the order: in r²SCAN+U and on the same k-points, another state, with opposed spins and no net moment, has a gap that is 0.14 eV wider."], "on_the_method": {"known_error": "We have no test on magnets or on bands as narrow as its electrons' and holes', whose masses depend strongly on the functional and the U, and whose real carriers often hop as small polarons."}}, "run_times": {"this_property": ["r²SCAN+U single point with band energies, 4 runs (44 atoms, 90 k-points, spin-polarised): from 89 s (bands at 55 k-points) to 3.8 min (bands at 320 k-points) on 16 vCPUs (AMD EPYC), summing to 11 min.", "BoltzTraP2, band interpolation and Boltzmann transport (44 atoms, 6 bands, 320 irreducible k-points): 3 s on 4 vCPUs (AMD EPYC).", "Together these used 3.1 vCPU-hours."]}}